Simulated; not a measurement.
{"formula": "KF·4H2O", "space_group": "P2_1/c", "property": "effective masses", "method": {"name": "r²SCAN+rVV10 without spin–orbit coupling or phonons, as the bare bands' conductivity masses, averaged over each edge's carriers at 300 K", "program": "The DFT code and BoltzTraP2 26.3.1", "known_error": "We have no test on bands as narrow as its holes', whose masses depend strongly on the functional, and whose real carriers often hop as small polarons, while in our tests the electrons' masses of 12 semiconductors were 8% off HSE06's."}, "notes": ["The layers lie in the bc plane.", "A carrier's mass is the harmonic mean over directions.", "The distance to the next band is the least at one k-point, among the states within 0.1 eV of the edge.", "A density-of-states mass gives the effective density of states at 300 K, and can lie under the conductivity mass where a band isn't parabolic.", "Values are capped at 50 mₑ. A heavier mass is only rough, and the interpolation's noise can make it far too light.", "Coordinates of k are in the reciprocal axes of the conventional cell.", "The remaining notes are on the crystal's structure and ground state.", "The gap in r²SCAN+rVV10 is typically 20 to 30% too narrow, by our tests."], "structure": {"cell": {"a": 6.69, "b": 13.091, "c": 6.545, "beta": 90.5}, "sites": [["K", "4e", 0.1644, 0.1307, 0.5002], ["O", "4e", 0.0458, 0.1745, 0.108], ["O", "4e", 0.2143, 0.5691, 0.8885], ["O", "4e", 0.3016, 0.062, 0.8725], ["O", "4e", 0.4631, 0.6856, 0.1373], ["H", "4e", 0.0907, 0.6614, 0.4375], ["H", "4e", 0.1299, 0.1304, 0.0231], ["H", "4e", 0.2524, 0.5887, 0.7508], ["H", "4e", 0.3079, 0.6063, 0.9774], ["H", "4e", 0.304, 0.5097, 0.4141], ["H", "4e", 0.4334, 0.088, 0.9122], ["H", "4e", 0.4088, 0.7469, 0.6048], ["H", "4e", 0.4182, 0.6693, 0.2753], ["F", "4e", 0.337, 0.6314, 0.5098]], "relaxed_in": "r²SCAN+rVV10", "starting_structure": "a measured one from the Crystallography Open Database"}, "values": {"electron_mass_mₑ": 0.58, "electron_masses_by_direction_mₑ": {"along b": 0.57, "across that direction": 0.58}, "electron_mass_within_layers_mₑ": 0.57, "electron_density_of_states_mass_mₑ": 0.57, "effective_density_of_conduction_states_at_300_K_per_cm3": 1.1e+19, "conduction_bottom_at": "Γ", "distance_to_the_next_conduction_band_eV": 0.69, "hole_mass_mₑ": "over 50", "hole_masses_by_direction_mₑ": {"along b": 41, "at 11° from [10−1]": "over 50", "at 9° from [101]": "over 50"}, "hole_mass_within_layers_mₑ": "over 50", "hole_density_of_states_mass_mₑ": 27, "effective_density_of_valence_states_at_300_K_per_cm3": 3.5e+21, "valence_top_at": "near k = (0.25, 0, −0.5)", "distance_to_the_next_valence_band_eV": 0.0}, "ground_state": {"method": "r²SCAN+rVV10", "program": "dft", "energy_above_hull_meV_per_atom": 0, "magnetic_order": "none"}, "notes_on_the_results": {"notes": ["Holes, whose edge lies at a point near k = (0.25, 0, −0.5): 40.7 mₑ along b, 59 at 11° from [10−1] and 110 at 9° from [101], with a harmonic mean of 59. Within the layers the mass runs from 40.7 mₑ along b to 70 along c, with a harmonic mean of 51, or 44.8 with the heavier counted as 50. Their density-of-states mass, with all bands and valleys, is 26.7 mₑ. At the edge's own wavevector, the next band lies 0.02 eV lower. Among the states within 0.1 eV of the edge, that vertical distance falls to zero.", "The interpolation failed our checks on a uniform k-mesh of 108 points, so these masses are from one of 280, with any finer points near the band edges."]}, "run_times": {"this_property": ["r²SCAN+rVV10 single point with band energies, 14 runs (56 atoms, 16 k-points): from 8 s (bands at 1 k-point) to 78 s (bands at 320 k-points) on 16 vCPUs (AMD EPYC), summing to 8.3 min.", "BoltzTraP2, band interpolation and Boltzmann transport (56 atoms, 18 bands, 363 irreducible k-points): 20 s on 4 vCPUs (Intel Xeon).", "BoltzTraP2, band interpolation and Boltzmann transport (56 atoms, 18 bands, 1,079 irreducible k-points): 71 s on 32 vCPUs (AMD EPYC).", "Together these used 2.9 vCPU-hours."]}}